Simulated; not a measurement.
{"material": "amorphous SiO₂/largely crystalline HfO₂ with an oxide layer of 75% Ga and 25% Eu", "family": "dipole layers between amorphous silica and largely crystalline hafnia", "design": {"dopant": "Eu", "codopant": "Ga", "share": 75}, "added_cations_1e14_per_cm2": {"Eu": 1.81, "Ga": 5.44}, "method": "Learned potentials made this structure. NEP89 quenched the two films, and PET-MAD relaxed them, and then, with every mass set to 25 u, melted the middle of the stack at 5000 K, held it at 3200 K for 4.5 ps, cooled it to 1400 K in 9 ps and then to 100 K, and relaxed it. r²SCAN in VASP at 420 eV (PAW, Γ point, dipole correction) then relaxed it for up to 12 steps, towards 0.12 eV/Å. Atoms tagged 0 stayed where the potentials put them, and those tagged 2 moved as one body. A threshold shift is the vacuum step of a blank, which is the same stack with a layer of HfO₂, less this stack's. The learned potential is poor for open 4f shells, so it melted Y in place of Eu, and only the DFT relaxation tells the two apart. There Eu is trivalent, with its 4f electrons held in the core, so their levels are left out of the gap. Our DFT code has no PAW file of Eu, Gd or Yb with 4f in the core, so VASP calculated these cells. The undoped ones are our DFT code's.", "check_against_measurements": "This method missed its check: for six elements, differences between mean shifts were 0.32 V off, where 0.25 was allowed and predicting no change gives 0.44. That supports a large change's direction, and not its size. The other quantities are unchecked. No measured shift was compared for Eu. No measured shift was compared for Ga.", "limits": "There is no silicon channel, gate metal or fixed charge, and the layer was put at the interface by hand. The potentials have no explicit long-range electrostatics. PET-MAD's energies favour large dipoles more than r²SCAN's do, so it probably exaggerates differences between layers. The slab's free faces can set its gap. The melt's height is fixed by an assumed volume for each oxide, which the added thickness mostly repeats.", "note": "This is one small glass. Its step scatters from glass to glass by 0.6 to 1.2 V, depending on the layer, so only the mean of many is a prediction. A state's shares are of its weight inside VASP's PAW spheres, and another division would give other shares.", "zero_of_the_shifts": "The blank only adds HfO₂ to HfO₂, which should shift nothing, yet its vacuum step lies 0.26 ± 0.05 V from that of the stack with no layer, for an unknown cause. So the zero of these shifts is unsure by about that much, and those from the blank were mostly more negative than the measured ones. This layer's mean shift is negative from the blank and positive from the stack with no layer, so the calculation doesn't show which way it moves a threshold.", "threshold_shift_of_all_cells_V": {"mean": -0.096, "standard_error": 0.076, "cells": 128, "mean_from_the_stack_with_no_layer": 0.169}, "r2SCAN": {"vacuum_step_hafnia_less_silica_eV": -0.112, "slab_gap_eV": 3.584, "highest_filled_state_shares": {"Si": 0.0, "O": 0.94, "Hf": 0.06, "Ga": 0.0, "Eu": 0.0}, "lowest_empty_state_shares": {"Si": 0.02, "O": 0.37, "Hf": 0.17, "Ga": 0.3, "Eu": 0.14}, "threshold_shift_V": -1.362, "largest_force_left_eV_per_angstrom": 0.106, "dopants": {"Eu": {"effective_coordination_number": 6.11, "oxygen_bond_angstrom": 2.393, "share_of_its_oxygens_on_Si": 0.0, "share_of_its_oxygens_on_Hf": 0.75}, "Ga": {"effective_coordination_number": 3.92, "oxygen_bond_angstrom": 1.861, "share_of_its_oxygens_on_Si": 0.26, "share_of_its_oxygens_on_Hf": 0.63}}, "Si_O_Si_bridges": 45, "oxygens_on_one_Si": 6, "O_O_bonds": 0}, "structure_from_the_learned_potentials": {"cell_angstrom": [10.5, 10.5, 29.0], "elements": "Si Si O O O O O Si O O Si O O O Si O O O Si O O Si Si O O O O Si O O O O Si O Si O Si O Si O O O O O Si O Si Si Si O O Si Si O O O O O O Si O O O O O Si O Si Si O Si O O O O Hf O Hf Hf Hf O O O O O O Hf Hf Hf O O O Hf Hf Hf O O O O O Hf O O O O Hf Hf O O Hf O Hf O O O Hf Hf O O O Hf Hf O O Hf O Hf Hf O Hf O Hf O O O O O O O O O O O O O Ga Eu Ga O O Ga Ga O Ga O O Ga O O O O O O Eu", "tags": "00011101010000001100100100011011000111101101111110000000010110110001011022212212211211211212211211212222111122221212121212111122212211111111222211111111111111111111", "positions_angstrom": [[7.484, 8.54, 6.304], [7.099, 0.85, 6.292], [1.597, 6.34, 5.961], [2.772, 0.428, 13.16], [5.352, 4.956, 12.112], [7.97, 9.094, 11.365], [4.735, 9.194, 8.97], [1.441, 7.852, 11.148], [6.748, 2.186, 5.426], [6.335, 8.416, 13.355], [2.865, 2.581, 6.429], [6.34, 3.605, 7.536], [8.898, 7.745, 6.35], [1.711, 3.65, 5.992], [1.023, 4.974, 6.603], [5.766, 0.5, 7.192], [8.896, 2.54, 13.859], [7.482, 6.608, 11.839], [5.43, 6.338, 6.067], [4.28, 2.982, 5.789], [5.742, 2.657, 10.751], [6.027, 9.98, 8.442], [9.657, 0.68, 8.122], [9.914, 4.672, 9.82], [5.428, 6.012, 7.682], [2.886, 7.628, 7.918], [1.308, 4.886, 8.205], [4.655, 3.673, 11.442], [1.384, 6.373, 10.458], [9.919, 5.189, 6.411], [6.554, 0.35, 9.693], [9.857, 2.675, 11.45], [6.574, 5.019, 8.319], [10.076, 2.051, 8.917], [5.82, 3.424, 5.995], [1.482, 3.068, 10.214], [6.293, 1.188, 11.003], [5.204, 0.472, 12.086], [8.527, 2.671, 12.289], [6.456, 7.503, 5.638], [3.313, 1.334, 10.487], [7.771, 4.078, 12.176], [7.07, 8.876, 7.852], [10.492, 8.51, 10.906], [6.847, 5.212, 11.491], [6.626, 4.973, 9.912], [7.714, 8.022, 12.578], [3.628, 1.212, 12.093], [9.446, 9.732, 11.019], [3.097, 2.569, 8.028], [2.08, 8.963, 5.832], [1.762, 10.338, 6.663], [2.645, 7.499, 6.314], [8.332, 1.097, 7.312], [2.472, 10.2, 8.106], [7.482, 9.965, 5.492], [10.321, 6.966, 8.362], [2.586, 8.697, 10.343], [4.007, 6.961, 5.624], [0.493, 5.784, 9.277], [9.825, 0.101, 12.357], [2.395, 1.121, 5.908], [9.4, 10.259, 9.455], [3.755, 3.993, 10.153], [0.201, 0.15, 6.992], [9.241, 6.435, 7.241], [7.943, 5.784, 7.932], [10.411, 3.131, 10.028], [3.154, 8.936, 8.84], [7.619, 1.404, 11.858], [2.902, 2.71, 9.615], [5.884, 4.93, 5.34], [5.605, 4.138, 21.644], [5.607, 7.639, 21.637], [8.133, 0.645, 21.838], [6.723, 7.588, 19.251], [8.13, 7.643, 21.835], [4.348, 0.639, 23.221], [0.544, 0.67, 19.525], [9.598, 4.141, 23.233], [2.878, 7.636, 21.828], [10.339, 8.504, 17.44], [1.536, 3.662, 17.628], [0.358, 0.652, 21.64], [9.213, 0.066, 19.223], [9.95, 2.548, 18.818], [4.35, 4.137, 23.227], [0.031, 2.385, 16.877], [9.595, 0.476, 14.375], [5.638, 2.391, 23.601], [4.485, 6.11, 16.225], [0.354, 4.139, 21.65], [9.599, 7.642, 23.222], [2.386, 0.276, 15.137], [5.931, 4.122, 19.308], [3.199, 2.385, 23.656], [6.799, 4.979, 17.709], [9.263, 0.639, 16.462], [0.39, 9.394, 23.584], [3.862, 0.774, 19.214], [1.767, 9.39, 22.117], [0.356, 7.638, 21.64], [2.882, 0.642, 21.831], [3.2, 9.387, 23.642], [10.0, 5.629, 18.569], [5.776, 0.738, 19.432], [0.576, 4.171, 19.42], [3.575, 1.66, 16.215], [8.449, 5.897, 23.655], [9.602, 0.643, 23.225], [5.609, 0.649, 21.642], [1.763, 2.389, 22.13], [0.576, 9.586, 14.732], [5.638, 9.39, 23.589], [7.219, 7.981, 17.152], [7.015, 5.891, 22.126], [5.66, 1.41, 16.165], [8.13, 4.142, 21.847], [9.363, 3.92, 16.247], [3.2, 5.892, 23.653], [0.354, 7.482, 19.393], [7.017, 9.394, 22.125], [6.772, 2.409, 20.011], [3.984, 4.487, 18.773], [3.117, 2.334, 18.178], [1.792, 2.424, 19.978], [4.347, 7.636, 23.216], [1.762, 5.886, 22.129], [8.451, 9.392, 23.653], [8.602, 9.597, 17.708], [0.389, 5.894, 23.601], [7.014, 2.393, 22.132], [1.269, 9.314, 19.912], [4.824, 10.31, 15.041], [4.832, 7.539, 18.43], [7.383, 0.487, 14.626], [1.522, 5.89, 20.086], [1.986, 7.021, 17.914], [6.673, 9.462, 19.944], [6.443, 0.082, 17.494], [8.451, 2.392, 23.66], [5.638, 5.89, 23.593], [0.39, 2.389, 23.604], [2.879, 4.138, 21.844], [8.954, 8.065, 13.603], [0.258, 7.903, 13.892], [5.048, 8.335, 16.385], [1.345, 7.971, 16.467], [1.47, 0.998, 17.687], [6.822, 5.789, 20.069], [6.076, 10.159, 13.689], [8.059, 3.767, 14.99], [1.638, 7.703, 12.729], [3.597, 6.151, 18.015], [7.458, 5.525, 15.07], [3.891, 2.764, 12.565], [5.952, 5.022, 16.077], [6.294, 3.196, 15.404], [2.824, 8.989, 16.033], [8.758, 7.849, 19.158], [5.311, 2.442, 17.942], [0.747, 1.593, 15.033], [0.319, 6.841, 15.395], [8.954, 6.2, 16.763]]}, "structure_after_r2SCAN": {"cell_angstrom": [10.5, 10.5, 29.0], "elements": "Si Si O O O O O Si O O Si O O O Si O O O Si O O Si Si O O O O Si O O O O Si O Si O Si O Si O O O O O Si O Si Si Si O O Si Si O O O O O O Si O O O O O Si O Si Si O Si O O O O Hf O Hf Hf Hf O O O O O O Hf Hf Hf O O O Hf Hf Hf O O O O O Hf O O O O Hf Hf O O Hf O Hf O O O Hf Hf O O O Hf Hf O O Hf O Hf Hf O Hf O Hf O O O O O O O O O O O O O Ga Eu Ga O O Ga Ga O Ga O O Ga O O O O O O Eu", "tags": "00011101010000001100100100011011000111101101111110000000010110110001011022212212211211211212211211212222111122221212121212111122212211111111222211111111111111111111", "positions_angstrom": [[7.484, 8.54, 6.304], [7.099, 0.85, 6.292], [1.597, 6.34, 5.961], [2.896, 0.362, 13.19], [5.48, 4.914, 12.133], [8.01, 9.007, 11.337], [4.735, 9.194, 8.97], [1.486, 7.806, 11.111], [6.748, 2.186, 5.426], [6.414, 8.225, 13.321], [2.865, 2.581, 6.429], [6.34, 3.605, 7.536], [8.898, 7.745, 6.35], [1.711, 3.65, 5.992], [1.023, 4.974, 6.603], [5.766, 0.5, 7.192], [9.044, 2.349, 13.81], [7.696, 6.483, 11.82], [5.43, 6.338, 6.067], [4.28, 2.982, 5.789], [5.826, 2.634, 10.775], [6.027, 9.98, 8.442], [9.657, 0.68, 8.122], [9.934, 4.659, 9.835], [5.428, 6.012, 7.682], [2.886, 7.628, 7.918], [1.308, 4.886, 8.205], [4.739, 3.649, 11.471], [1.46, 6.339, 10.406], [9.919, 5.189, 6.411], [6.588, 0.34, 9.666], [9.987, 2.622, 11.442], [6.574, 5.019, 8.319], [10.076, 2.051, 8.917], [5.82, 3.424, 5.995], [1.542, 3.099, 10.169], [6.366, 1.161, 10.994], [5.285, 0.43, 12.057], [8.652, 2.545, 12.264], [6.456, 7.503, 5.638], [3.361, 1.328, 10.501], [7.876, 3.945, 12.138], [7.07, 8.876, 7.852], [10.509, 8.399, 10.847], [6.976, 5.116, 11.489], [6.674, 4.938, 9.907], [7.817, 7.912, 12.548], [3.699, 1.174, 12.115], [9.488, 9.648, 10.971], [3.097, 2.569, 8.028], [2.08, 8.963, 5.832], [1.762, 10.338, 6.663], [2.645, 7.499, 6.314], [8.332, 1.097, 7.312], [2.472, 10.2, 8.106], [7.482, 9.965, 5.492], [10.321, 6.966, 8.362], [2.595, 8.707, 10.332], [4.007, 6.961, 5.624], [0.497, 5.777, 9.277], [9.925, 0.014, 12.273], [2.395, 1.121, 5.908], [9.43, 10.212, 9.42], [3.848, 3.971, 10.168], [0.201, 0.15, 6.992], [9.241, 6.435, 7.241], [7.943, 5.784, 7.932], [10.471, 3.123, 10.02], [3.154, 8.936, 8.84], [7.738, 1.308, 11.774], [2.969, 2.704, 9.627], [5.884, 4.93, 5.34], [5.952, 3.803, 21.398], [5.954, 7.304, 21.392], [8.479, 0.31, 21.592], [6.896, 7.261, 19.077], [8.476, 7.308, 21.589], [4.695, 0.303, 22.976], [0.918, 0.316, 19.29], [9.945, 3.806, 22.987], [3.225, 7.3, 21.582], [10.543, 8.247, 17.312], [1.786, 3.364, 17.447], [0.704, 0.316, 21.394], [9.59, -0.293, 19.119], [10.278, 2.198, 18.688], [4.696, 3.801, 22.981], [0.229, 2.144, 16.738], [9.747, 0.284, 14.317], [5.985, 2.055, 23.355], [4.603, 5.794, 16.053], [0.701, 3.803, 21.404], [9.945, 7.306, 22.976], [2.523, 0.123, 15.196], [6.2, 3.81, 19.125], [3.546, 2.049, 23.41], [6.991, 4.729, 17.527], [9.44, 0.391, 16.372], [0.737, 9.058, 23.338], [4.147, 0.457, 18.921], [2.113, 9.054, 21.871], [0.703, 7.302, 21.394], [3.229, 0.306, 21.585], [3.546, 9.051, 23.396], [10.269, 5.299, 18.503], [6.051, 0.449, 19.227], [0.877, 3.852, 19.254], [3.839, 1.528, 16.036], [8.795, 5.561, 23.409], [9.948, 0.307, 22.979], [5.956, 0.313, 21.396], [2.109, 2.053, 21.884], [0.718, 9.417, 14.674], [5.985, 9.054, 23.343], [7.364, 7.758, 17.013], [7.361, 5.556, 21.881], [5.929, 1.175, 16.012], [8.477, 3.807, 21.601], [9.569, 3.687, 16.189], [3.547, 5.556, 23.407], [0.626, 7.156, 19.207], [7.364, 9.058, 21.879], [7.087, 2.101, 19.783], [4.24, 4.164, 18.595], [3.418, 2.092, 17.974], [2.127, 2.079, 19.749], [4.694, 7.301, 22.971], [2.109, 5.551, 21.883], [8.798, 9.057, 23.407], [8.771, 9.337, 17.658], [0.736, 5.558, 23.355], [7.361, 2.057, 21.886], [1.62, 8.971, 19.69], [4.976, 10.108, 14.981], [5.024, 7.196, 18.278], [7.493, 0.328, 14.516], [1.889, 5.563, 19.844], [2.165, 6.725, 17.711], [7.033, 9.175, 19.667], [6.78, -0.106, 17.339], [8.797, 2.056, 23.415], [5.985, 5.555, 23.348], [0.737, 2.053, 23.358], [3.226, 3.802, 21.598], [9.048, 8.063, 13.579], [0.353, 7.764, 13.833], [5.227, 8.017, 16.143], [1.522, 7.735, 16.302], [1.755, 0.68, 17.367], [7.127, 5.459, 19.857], [6.165, 9.996, 13.588], [8.261, 3.598, 14.936], [1.735, 7.624, 12.669], [3.763, 5.832, 17.882], [7.631, 5.343, 14.937], [3.979, 2.726, 12.578], [6.105, 4.762, 15.906], [6.492, 2.971, 15.262], [2.989, 8.765, 15.889], [8.963, 7.452, 18.895], [5.585, 2.184, 17.791], [0.873, 1.413, 14.898], [0.462, 6.607, 15.244], [9.124, 6.024, 16.736]]}, "run_times": ["melt and quench of 2 cells with the learned potential PET-MAD, 64 runs (164 atoms): 3,142 to 5,667 s each on 4 vCPUs (AMD EPYC).", "r²SCAN relaxation in VASP, 128 runs (164 atoms): 1,102 to 7,473 s each on 16 vCPUs (AMD EPYC, Intel Xeon).", "HSE06 single point in VASP, 4 runs (164 atoms): 1,458 to 1,995 s each on 16 vCPUs (AMD EPYC, Intel Xeon)."]}